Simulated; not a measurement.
{"formula": "Li4PbMnO6", "space_group": "C2", "property": "band gap", "method": {"name": "HSE06, without phonons or spin–orbit coupling, but for the values that name the coupling", "program": "dft", "known_error": "In our tests on 44 magnetic insulators of 3d metals, HSE06 missed the measured gap, mostly an edge of absorption, by 0.7 eV on average, and was usually too wide."}, "notes": ["Whether the gap is direct is judged in the zone of the magnetic cell, which is twice as large as the crystal's primitive cell and folds its bands.", "Excitations within a partly filled d shell can absorb light far below this gap.", "That is with the moments along c, and is only an estimate, since a magnet's band edges may be other states in the two methods.", "The remaining notes are on the crystal's structure and ground state.", "r²SCAN+U can choose the wrong magnetic order, or give one to a crystal that really has none."], "values": {"band_gap_eV": 3.92, "gap_type": "indirect", "least_direct_gap_eV": 4.1, "band_gap_with_spin_orbit_eV": 3.9, "sizes_of_the_largest_moments_within_atomic_spheres_μB": {"Mn": 2.68}}, "structure": {"cell": {"a": 5.204, "b": 9.197, "c": 5.115, "beta": 108.22}, "sites": [["Li", "2a", 0, 0, 0], ["Li", "2a", 0, 0.2888, 0], ["Li", "2a", 0, 0.671, 0], ["Li", "2b", 0, 0.8184, 0.5], ["Pb", "2b", 0, 0.4842, 0.5], ["Mn", "2b", 0, 0.1534, 0.5], ["O", "4c", 0.221, 0.0078, 0.733], ["O", "4c", 0.23, 0.1525, 0.2713], ["O", "4c", 0.2204, 0.3026, 0.7341]], "relaxed_in": "r²SCAN+U (U = 1.7 eV on Mn)", "starting_structure": "a calculated one from the Open Quantum Materials Database"}, "ground_state": {"method": "r²SCAN+U", "program": "dft", "energy_above_hull_meV_per_atom": 31, "band_gap_eV": 2.86, "band_gap_with_spin_orbit_eV": 2.84, "magnetic_order": "antiferromagnetic"}, "notes_on_the_results": {"notes": ["The gap with spin–orbit coupling is HSE06's, less the 0.02 eV that the coupling takes from the gap in r²SCAN+U on this structure."]}, "run_times": {"this_property": ["HSE06 single point with band energies (24 atoms, 32 k-points, bands at 5 k-points, spin-polarised): 52 s on 16 vCPUs (AMD EPYC)."]}}